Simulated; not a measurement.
{"formula": "NaLiY2F8", "space_group": "Cmcm", "property": "large polarons", "method": {"name": "r²SCAN, by Fröhlich's model and Feynman's solution of it, from the band masses, the Born charges and the vibrations at Γ", "program": "dft", "known_error": "In our tests on six simple semiconductors and halides, the electrons' coupling lay within 20% of the value that follows from measurements in five (listed by Devreese, arXiv:cond-mat/0004497) and was half of it in CuCl (whose measured phonon we took from memory), and holes, edges of d or f bands and compounds of Pb, Bi or Po weren't tested."}, "notes": ["Masses are in electron masses, at the polar phonons' energy from each band edge, and α is the Fröhlich coupling. The model leaves out short-range forces, which can trap a carrier whatever its α.", "The remaining notes are on the crystal's structure and ground state.", "The gap of a halide in r²SCAN is typically 25 to 35% too narrow, by our tests."], "caution": "Some of these results are doubtful; see the notes after them.", "structure": {"cell": {"a": 10.447, "b": 8.275, "c": 7.017}, "sites": [["Na", "4c", 0, 0.3388, 0.25], ["Li", "4a", 0, 0, 0], ["Y", "8g", 0.1864, 0.7358, 0.25], ["F", "4c", 0, 0.6067, 0.25], ["F", "4c", 0, 0.913, 0.25], ["F", "8g", 0.2175, 0.4712, 0.25], ["F", "16h", 0.1371, 0.1996, 0.0514]], "relaxed_in": "r²SCAN", "starting_structure": "a measured one from the Crystallography Open Database"}, "values": {"electron_frohlich_coupling": null, "electron_polaron_binding_meV": null, "electron_polaron_mass_m_e": null, "hole_frohlich_coupling": null, "hole_polaron_binding_meV": null, "hole_polaron_mass_m_e": null, "mean_longitudinal_polar_phonon_meV": null}, "ground_state": {"method": "r²SCAN", "program": "dft", "energy_above_hull_meV_per_atom": 15, "magnetic_order": "none"}, "notes_on_the_results": {"notes": ["A vibration at Γ is too near zero to tell whether the crystal would distort. It lies at 18i cm⁻¹, and its kinetic energy is 91% F.", "ε∞ is 2.21. What follows is for the undistorted crystal, and leaves out any vibration that stays imaginary with the long wave's own field. By the others, 1/ε∞ − 1/ε₀, as a mean over directions, is 0.375. The longitudinal polar modes that screen most lie between 21 and 71 meV. One mean stands for them only roughly. Of all this, only ε∞ counts as a value.", "Electrons, at Γ: the conductivity mass is 0.66, and α uses ⟨√m⟩² = 0.66. Summed over the polar modes, α is 5.30, and with a mean phonon of 48 meV the length √(ħ/2mω) is 11.0 Å. The polaron is bound by 274 meV, and its mass is 3.0. None of these numbers for the electrons counts as a value, since the crystal may distort.", "Holes, at Γ: the conductivity mass is 3.3, and α uses ⟨√m⟩² = 4.5. Summed over the polar modes, α is 13.84, and with a mean phonon of 47 meV the length √(ħ/2mω) is 4.2 Å. The polaron is bound by 1100 meV, and its mass is 15000. With the band's anisotropy, the coupling is taken to add to the polaron's mass as α = 22.64 would in a round band. By direction and band, the masses run from about 0.93 to 14 or more, so one mass stands for them only roughly. The polaron's binding and mass are unsure, since so strongly coupled a carrier may well trap itself and hop, which a large polaron's model doesn't describe. None of these numbers for the holes counts as a value, since the crystal may distort."]}, "run_times": {"this_property": ["r²SCAN DFPT Γ-point phonons, permittivity and Born charges with their ground state (24 atoms, 36 k-points, further k-points of its own for the field's response): 57 s on 16 vCPUs (Intel Xeon).", "r²SCAN single point with band energies (24 atoms, 36 k-points, bands at 56 k-points): 10 s on 16 vCPUs (AMD EPYC).", "Together these used 18 vCPU-minutes."]}}